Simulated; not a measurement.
{"formula": "CaLaFeTaO6", "space_group": "Pc", "property": "lattice thermal conductivity", "of": {"temperature_K": 300}, "method": {"name": "the phonons' Boltzmann equation with three-phonon, four-phonon and isotope scattering but none by spins, and wave-like tunnelling between branches, on forces from r²SCAN+U", "program": "The DFT code, phono3py 4.13 and FourPhonon 1.3, with our own scripts for the force constants", "known_error": "In our test of r²SCAN near 300 K on 44 crystals that are bonded in three dimensions, it lay typically 13% above single crystals' measured values and 50% above polycrystals', and one in ten was off by a factor of 2. None of those was a metal or a magnet, or held hydrogen."}, "notes": ["The crystal is taken as perfectly ordered, and any mixing of its elements on one kind of site, as in a solid solution, would usually lower the conductivity, and greatly if their masses differ widely.", "The conductivity is a mean over directions, for the perfect lattice as it is at 0 K, whether or not that survives to this temperature.", "The force constants were fitted to the forces in 70 randomly displaced supercells, with Born charges found by perturbation theory with PBEsol+U, on the crystal as relaxed in that, with a U of 3.5 eV on Fe.", "The forces are those of the antiferromagnetic state that was calculated, at 0 K. Heat that the spins carry is left out, and so is their scattering of phonons. That scattering would lower the lattice's part, above all where the spins are disordered. In our test at 300 K, MnF₂, MnO and MnTe, and NiO and Fe₂O₃ with a U, came out at 0.7 to 1.4 times their measured conductivities, but Cr₂O₃ at 3.4 times.", "The strongest bonds set the cubic forces' share, which says little of a loosely held atom.", "The carriers' medians are weighted by the heat that each mode carries, and that of the free path needn't be the product of the other two. These medians follow whichever modes still carry the heat, so more scattering can raise them.", "Branches are counted from the lowest at each wavevector.", "The phonons' mesh has 315 wavevectors, and a listed mode's share of the heat is that of all its equivalent wavevectors together. The modes nearest Γ also stand for the longer waves that the mesh misses, so their shares, and those of the lowest frequencies, depend on the mesh.", "Tunnelling between branches is in the conductivity, and is left out of the shares of the heat and of the medians.", "The heat capacity and the diffusivity too are the vibrations' alone.", "Wavevectors q are in the reciprocal axes of the conventional cell.", "The values leave out spin–orbit coupling.", "The remaining notes are on the crystal's structure and ground state.", "In our tests on oxides, the gap in r²SCAN with a U missed measured ones by 0.5 eV on average, and was about as often too wide as too narrow.", "r²SCAN+U can choose the wrong magnetic order, or give one to a crystal that really has none."], "caution": "Some of these results are doubtful; see the notes after them.", "values": {"conductivity_W_per_m_K": 2.9, "conductivity_by_axis_W_per_m_K": {"a": 3.0, "b": 2.5, "c": 2.9}, "principal_conductivities_W_per_m_K": [2.5, 2.8, 3.3], "isotopically_pure_conductivity_W_per_m_K": 2.9, "conductivity_in_100_nm_grains_W_per_m_K": 2.2, "conductivity_by_axis_within_one_100_nm_grain_W_per_m_K": {"a": 2.2, "b": 1.9, "c": 2.2}, "frequency_below_which_heat_is_carried_in_100_nm_grains_cm-1": {"50%": 59, "90%": 280}, "percent_of_heat_by_the_lowest_three_branches_in_100_nm_grains": 67, "lattice_thermal_diffusivity_mm2_per_s": 1.1, "isochoric_heat_capacity_MJ_per_m3_K": 2.66, "heat_carriers": {"median_free_path_nm": 34, "median_speed_km_per_s": 2.8, "median_lifetime_ps": 9.2, "percent_of_heat_capacity_that_carries_half_the_heat": 0.35}, "frequency_below_which_heat_is_carried_cm-1": {"50%": 50, "90%": 195}, "percent_of_heat_by_frequency_cm-1": {"0 to 50": 46, "50 to 100": 38, "100 to 150": 4, "150 to 200": 3, "200 to 250": 2, "250 to 300": 2, "300 to 350": 2, "over 350": 4}, "percent_of_heat_by_branch": {"1": 22, "2": 28, "3": 26, "4": 2, "5": 4, "6": 1, "7 to 60": 16}, "modes_that_carry_the_most_heat": [{"branch": 3, "at": "q = (1/9, 0, 0)", "equivalent_wavevectors": 2, "frequency_cm-1": 50, "speed_km_per_s": 5.9, "lifetime_ps": 19, "percent_of_heat": 5.1}, {"branch": 3, "at": "q = (0, 1/7, 0)", "equivalent_wavevectors": 2, "frequency_cm-1": 45, "speed_km_per_s": 5.1, "lifetime_ps": 19, "percent_of_heat": 4.3}, {"branch": 3, "at": "q = (1/9, 0, −1/5)", "equivalent_wavevectors": 2, "frequency_cm-1": 43, "speed_km_per_s": 5.4, "lifetime_ps": 18, "percent_of_heat": 3.9}, {"branch": 2, "at": "q = (0, 1/7, 0)", "equivalent_wavevectors": 2, "frequency_cm-1": 28, "speed_km_per_s": 3.2, "lifetime_ps": 41, "percent_of_heat": 3.8}, {"branch": 3, "at": "q = (0, 0, 1/5)", "equivalent_wavevectors": 2, "frequency_cm-1": 51, "speed_km_per_s": 5.8, "lifetime_ps": 12, "percent_of_heat": 3.2}, {"branch": 2, "at": "q = (1/9, 0, −1/5)", "equivalent_wavevectors": 2, "frequency_cm-1": 24, "speed_km_per_s": 3.1, "lifetime_ps": 42, "percent_of_heat": 3.0}, {"branch": 3, "at": "q = (0, 1/7, 1/5)", "equivalent_wavevectors": 4, "frequency_cm-1": 70, "speed_km_per_s": 4.9, "lifetime_ps": 8.5, "percent_of_heat": 2.7}, {"branch": 2, "at": "q = (0, 0, 1/5)", "equivalent_wavevectors": 2, "frequency_cm-1": 30, "speed_km_per_s": 3.3, "lifetime_ps": 31, "percent_of_heat": 2.7}], "heat_capacity_weighted_anharmonic_linewidth_percent_of_frequency": 3.0, "cubic_forces_at_classical_thermal_displacements_percent_of_harmonic": 15, "four_phonon_percent_of_heat_carrying_phonons_scattering": 6, "tunnelling_percent_of_conductivity": 18}, "structure": {"cell": {"a": 5.588, "b": 5.774, "c": 9.545, "beta": 125.11}, "sites": [["Ca", "2a", 0, 0.1927, 0], ["La", "2a", 0.469, 0.3012, 0.4962], ["Fe", "2a", 0.2345, 0.2504, 0.7487], ["Ta", "2a", 0.7323, 0.2462, 0.2466], ["O", "2a", 0.0659, 0.0559, 0.2953], ["O", "2a", 0.3962, 0.4349, 0.1995], ["O", "2a", 0.4934, 0.0354, 0.6987], ["O", "2a", 0.5884, 0.2763, 0.0026], ["O", "2a", 0.8873, 0.2175, 0.4938], ["O", "2a", 0.9688, 0.4657, 0.7997]], "relaxed_in": "r²SCAN+U (U = 2.5 eV on Fe)", "starting_structure": "a calculated one from the Materials Project"}, "ground_state": {"method": "r²SCAN+U", "program": "dft", "energy_above_hull_meV_per_atom": 0, "magnetic_order": "antiferromagnetic"}, "notes_on_the_results": {"notes": ["Those differ slightly, which adds to the error of any difference between the runs, and can by itself fail a check.", "The direction of the lowest principal value lies along b.", "The conductivity would be 5% higher without four-phonon scattering, and unchanged in the relaxation-time approximation.", "Our own correction for the longest sound waves, which phono3py's mesh samples poorly, gives 17% of the conductivity.", "The grains' walls are taken to scatter every phonon. The conductivity in grains includes 0.51 W/(m K) of tunnelling, which was calculated again with the walls' scattering added to the modes' widths. The values by axis within one grain include tunnelling.", "Tunnelling isn't calculated again for the mean values without four-phonon scattering and with one isotope of each element, but is held at 0.51 W/(m K).", "By the fitted force constants, the lowest optical mode at Γ is 78 cm⁻¹, moving the atoms mostly along a, with 46% of its kinetic energy on La and 43% on Ta; and the lowest mode of the waves that double the cell, at q = (0, 0, 1/2), is 58 cm⁻¹, moving the atoms mostly along a, with 39% of its kinetic energy on Ta, 34% on La and 15% on O. A mode can be low because its atoms are heavy, so these shares needn't show which atom is held most loosely.", "A separate calculation of its harmonic spectrum, by frozen waves, found no imaginary mode at its own wavevectors.", "The remaining notes are on the crystal's structure and ground state.", "The lowest calculated mixture of competing phases rests on the fitted energy of Fe, with which that metal's compounds are usually off by 0.1 eV for each of its atoms, and seldom by over 0.3. Alloys and other metal-rich compounds of Fe are left out in r²SCAN+U, and one of them might lower the mixture."]}, "run_times": {"this_property": ["Drawing of randomly displaced supercells: 7 s on 4 vCPUs (Intel Xeon).", "r²SCAN+U single point, 73 runs (spin-polarised): from 52 s (120 atoms, 4 k-points) to 26 min (200 atoms, 6 k-points) on 16 vCPUs, summing to 7.8 h.", "r²SCAN+U single point (200 atoms, 3 k-points, spin-polarised): 82 min on 16 vCPUs (Intel Xeon).", "PBEsol+U single point, 3 runs (40 atoms, spin-polarised): from 49 s (16 k-points) to 7.4 min (80 k-points) on 4 vCPUs (Intel Xeon), summing to 9.1 min.", "PBEsol+U search for the lowest filling of the orbitals (40 atoms, 9 k-points, spin-polarised, light settings): 3.7 min on 4 vCPUs (AMD EPYC 9R45).", "PBEsol+U relaxation (40 atoms, 16 k-points, spin-polarised, 6 steps): 69 s on 4 vCPUs (AMD EPYC).", "PBEsol+U single point with band energies, 2 runs (40 atoms, 80 k-points, spin-polarised): 2.3 min (bands at 10 k-points) and 5.9 min (bands at 62 k-points) on 4 vCPUs (AMD EPYC 9R45).", "PBEsol+U single point with band energies (40 atoms, 80 k-points, bands at 49 k-points, spin-polarised): 2.4 min on 16 vCPUs (Intel Xeon).", "PBEsol+U DFPT permittivity and Born charges with their ground state (40 atoms, 32 k-points, further k-points of its own for the field's response, spin-polarised): 14 min on 16 vCPUs (Intel Xeon).", "phono3py and FourPhonon, phonon Boltzmann transport with three-phonon scattering and randomly sampled four-phonon processes, after a fit of force constants to given forces (20 atoms, 315 three-phonon q-points): 10 min on 16 vCPUs (AMD EPYC).", "Together these used 155 vCPU-hours."]}}